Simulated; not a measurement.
{"film": "hydrogenated amorphous carbon (a-C:H) with 36% H", "guest": "Sn", "method": "Plane-wave PAW DFT in our DFT code, at Γ, in fixed periodic cells with one added atom of the guest. Many starts were proposed by a learned potential, and r²SCAN found every structure here, with a cutoff of 330 eV, coarse grids and a held total spin. Energies are single points at those structures, with a free spin and the program's search for lower electronic states, in r²SCAN, r²SCAN+rVV10 and PBEsol at 570 eV, and in HSE06 and DD-PBE0 at 510 eV. (The cutoffs are smooth, and the program's warnings quote their upper ends, 10% higher.) Another method may prefer another site, spin or path than r²SCAN's. DD-PBE0 is PBE0 with 1/ε∞ of exact exchange, here 0.27. A full shell with a wide gap was tested for a magnetic state only in r²SCAN. There is no spin–orbit coupling, and no thermal or zero-point term. A cell's highest filled and lowest empty Kohn–Sham levels are given where they lie at the guest, shifted for its images, which can put them outside the gap.", "cells": "The film is modelled by 5 periodic cells, with no surface, which were chosen from 12 for a low energy and a wide gap. Each was built from chosen groups, with no dangling bond, by Wooten, Winer and Weaire's bond switching on our own rough springs, at a chosen 1.75 g/cm³, so its chemistry is assumed, and a deposited film has more defects. The learned potential PET-MAD-S 1.6 then relaxed each, with or without a brief anneal, and kept whichever of 20 or more local disturbances lowered it, and r²SCAN+rVV10 relaxed it to zero stress. This record uses 2 of them.", "check_against_measurements": "We found no measured energy of solution or charge level to check these against. Ten ions' bonds in silica, two silicate glasses and As₂Se₃ were a mean of 3.7% from those in X-ray absorption, and mostly too long, which missed our mark of 3%. The measured ions have compensating charges nearby, which these lack, and six are in a glass of another composition.", "known_errors": "Cells scatter by a median 0.14 eV, and in 10 trials another seed's first search moved the stablest energy by a mean of 0.15 eV (each about 6% of a typical one), and at worst by 0.65 eV. In cells four times as large, 9 energies at charge +1 moved by a mean of 0.02 eV (about 1%), 16 at +2 by 0.10 eV (2%), and 10 at higher charges by 0.25 eV (5%), and at worst by 0.53 eV. About a tenth of charged sites have a potential that is centred away from the guest, and can be further off. VASP's r²SCAN, at the same structures, differed from 21 energies of solution by a mean of 0.04 eV (1.5%). A search twice as hard found a site over 0.1 eV lower for 16 of 81 charges, and ended that much higher for 3. Real films have rarer and deeper sites, and other defects, than a few small cells do, and their density may differ.", "film_alone": {"atoms_in_a_cell": {"C": 96, "H": 54}, "density_g_per_cm3": 1.75, "r²SCAN_permittivity_at_Γ_as_a_median_of_three_cells": {"static": 3.82, "optical": 3.73}, "gap_at_Γ_eV": {"r²SCAN": 2.42, "r²SCAN+rVV10": 2.41, "PBEsol": 2.22, "HSE06": 3.15, "DD-PBE0": 4.03}}, "definitions": "An energy of solution is that of moving one atom from its own crystal (white (β) Sn, relaxed in each semilocal method on a dense mesh), or from the vacuum, to the lowest site found in a cell. Any electrons go to or from the middle of that method's gap. A real contact sets another Fermi level, and each eV higher adds the charge × 1 eV, so a negative energy needn't mean that the metal dissolves. A charge is the whole cell's, and needn't be the guest's oxidation state. Its images are corrected by Kumagai and Oba's scheme. Charges from 0 to +2 were tried. A learned potential relaxed over 100 starts in a cell, in its voids and its bonds, and at each charge r²SCAN relaxed the lowest few and some others. The guest replaces no atom, so a slow reaction with the film could end lower. A charge has values only if r²SCAN leaves no loose electron, hole or spin in the film in at least half of the cells, though the film's own bonds may take up or give a pair of electrons. A level under 0 or over the gap lies in a band. Two of the film's atoms count as bonded up to 0.33 Å over their covalent radii's sum, unless both are Si, Ge, B or P and they share two or more N, O or C neighbours. A bond is listed as broken or made only if their distance also changes by over 0.5 Å, and a metal's contacts with metals, Si or Ge aren't listed.", "stablest_charge_at_mid-gap": {"r²SCAN": "0", "r²SCAN+rVV10": "0", "PBEsol": "0", "HSE06": "0", "DD-PBE0": "0"}, "its_mean_energy_of_solution_eV": {"from_its_crystal": {"r²SCAN": 1.5, "r²SCAN+rVV10": 1.32, "PBEsol": 1.26}, "from_the_free_atom": {"r²SCAN": -1.63, "r²SCAN+rVV10": -2.07, "PBEsol": -2.3, "HSE06": -1.46, "DD-PBE0": -1.47}}, "references'_moments_μB": {"the_free_atom": 2.0}, "mean_charge_levels_over_the_valence_edge_eV": {"r²SCAN": {"+2/+1": -1.19, "+1/0": -0.06}, "r²SCAN+rVV10": {"+2/+1": -1.17, "+1/0": -0.05}, "PBEsol": {"+2/+1": -1.14, "+1/0": -0.12}, "HSE06": {"+2/+1": -0.86, "+1/0": 0.21}, "DD-PBE0": {"+2/+1": -0.45, "+1/0": 0.63}}, "methods_agree_on": {"the_stablest_charge": true, "the_sign_from_its_crystal": true, "the_sign_from_the_free_atom": true}, "by_charge": {"0": {"mean_from_its_crystal_eV": {"r²SCAN": 1.5, "r²SCAN+rVV10": 1.32, "PBEsol": 1.26}, "mean_from_the_free_atom_eV": {"r²SCAN": -1.63, "r²SCAN+rVV10": -2.07, "PBEsol": -2.3, "HSE06": -1.46, "DD-PBE0": -1.47}, "r²SCAN_lowest_sites": {"cell 1": {"from_its_crystal_eV": 1.9, "film's_bonds_changed": "none", "neighbours_Å": "C 2.24, C 2.30, C 2.60", "guest's_Bader_charge_e": 0.65, "cell's_moment_μB": 0, "highest_filled_level": {"over_the_film's_valence_edge_eV": 0.58, "share_on_the_guest": 0.22}, "atoms_within_3.6_Å_of_the_guest_xyz": "C 0.86 -0.09 2.07; C 0.27 1.25 1.91; C -2.27 0.74 1.03; H -0.40 -2.05 1.56; H -1.50 2.10 -0.37; C -2.50 -0.61 1.06; H -1.23 1.13 -2.27; H 0.89 2.12 1.72; H 2.40 -1.61 0.34; H 0.27 -2.97 -0.09; C -2.50 1.77 -0.08; C 2.27 -0.42 2.09; H -1.63 -1.56 -2.19; H 2.51 2.05 0.40; C 0.12 -0.84 3.16; C -0.79 -1.91 2.57; C 2.90 -1.21 1.21; C -2.27 0.82 -2.36; C -0.85 1.41 2.96; H 0.95 -0.71 -3.28; C -2.24 -1.42 2.34; C -3.08 1.20 -1.36; C -2.30 1.39 2.39"}, "cell 2": {"from_its_crystal_eV": 1.1, "film's_bonds_changed": {"broken": {"C–H": 1}, "made": {"C–H": 1, "C–C": 1}}, "neighbours_Å": "C 2.13, C 2.13, C 2.19, C 2.27, H 2.28", "guest's_Bader_charge_e": 1.49, "cell's_moment_μB": 0, "atoms_within_3.6_Å_of_the_guest_xyz": "C 1.81 0.37 1.07; C 0.59 -0.70 -1.92; C -0.62 2.07 -0.36; C -2.08 -0.87 -0.29; H -0.94 -1.16 1.72; H -1.07 0.64 -2.19; C -0.84 -0.38 -2.50; H -0.29 2.32 -1.37; H 2.14 -0.55 1.57; H 0.77 -1.78 -1.96; C -1.81 -1.31 -1.73; C 1.91 0.05 -2.25; C -2.89 0.50 -0.30; C -2.17 1.98 -0.27; C 1.54 1.42 2.11; H 0.28 -2.91 0.73; C 2.95 0.85 0.14; H 1.86 2.34 -0.92; C -0.13 3.12 0.70; H 1.71 1.10 -2.48; C -1.54 -1.11 2.63; C 3.07 -0.04 -1.15; C -1.86 0.40 2.72; H 3.09 -1.08 -0.81; C -0.89 1.28 3.05; C 1.20 2.86 1.53; C -2.72 -2.06 0.65; C 0.56 1.03 3.28"}}}, "+1": {"mean_from_its_crystal_eV": {"r²SCAN": 2.77, "r²SCAN+rVV10": 2.57, "PBEsol": 2.49}, "mean_from_the_free_atom_eV": {"r²SCAN": -0.36, "r²SCAN+rVV10": -0.82, "PBEsol": -1.08, "HSE06": -0.09, "DD-PBE0": -0.08}, "r²SCAN_lowest_sites": {"cell 1": {"from_its_crystal_eV": 2.95, "charge_correction_in_that_eV": 0.44, "film's_bonds_changed": "none", "neighbours_Å": "C 2.35, C 2.71", "guest's_Bader_charge_e": 0.87, "cell's_moment_μB": 1.0, "guest's_Hirshfeld_moment_μB": 0.29, "atoms_within_3.6_Å_of_the_guest_xyz": "C -2.00 -0.18 1.20; H 0.13 -1.55 1.77; C -1.85 1.23 1.24; H -1.23 -1.13 -2.00; C 0.67 1.56 2.11; H 0.66 -2.63 0.17; H -0.72 1.62 -2.12; H -0.95 2.59 -0.12; C 1.35 0.41 2.43; H 1.07 2.33 1.46; C -1.97 2.26 0.14; C -1.75 1.28 -2.15; H 2.85 -1.15 0.51; C -0.30 -1.42 2.78; C -1.76 -0.95 2.53; C -2.54 1.67 -1.14; H -0.17 -0.74 -3.30; H 1.41 -0.24 -3.07; C -1.20 -0.96 -3.07; C -3.35 -0.70 0.63; H -3.42 -0.62 -0.45; C 0.60 -0.37 3.46; C 2.72 0.02 2.28"}, "cell 2": {"from_its_crystal_eV": 2.58, "charge_correction_in_that_eV": 0.37, "film's_bonds_changed": {"broken": {"C–H": 1}, "made": {"C–H": 1, "C–C": 1}}, "neighbours_Å": "C 2.13, C 2.13, C 2.19, H 2.27, C 2.28", "guest's_Bader_charge_e": 1.48, "cell's_moment_μB": 1.0, "atoms_within_3.6_Å_of_the_guest_xyz": "C 0.58 -0.68 -1.93; C 1.80 0.40 1.07; C -0.62 2.07 -0.35; H -0.96 -1.11 1.73; C -2.10 -0.85 -0.29; H -1.09 0.67 -2.18; C -0.86 -0.36 -2.49; H -0.29 2.31 -1.36; H 2.14 -0.51 1.57; H 0.75 -1.76 -1.97; C -1.83 -1.29 -1.72; C 1.89 0.08 -2.25; C -2.18 2.00 -0.27; C -2.91 0.53 -0.30; C 1.53 1.45 2.10; H 0.23 -2.93 0.74; C 2.94 0.89 0.13; H 1.85 2.37 -0.94; C -0.14 3.11 0.70; H 1.68 1.13 -2.48; C -1.57 -1.07 2.64; C 3.06 -0.01 -1.15; C -1.88 0.44 2.72; H 3.08 -1.05 -0.81; C -0.91 1.33 3.04; C 1.19 2.89 1.52; C -2.76 -2.03 0.65; C 0.55 1.07 3.28"}}}, "+2": {"mean_from_its_crystal_eV": {"r²SCAN": 5.16, "r²SCAN+rVV10": 4.94, "PBEsol": 4.74}, "mean_from_the_free_atom_eV": {"r²SCAN": 2.03, "r²SCAN+rVV10": 1.56, "PBEsol": 1.18, "HSE06": 2.35, "DD-PBE0": 2.38}, "r²SCAN_lowest_sites": {"cell 1": {"from_its_crystal_eV": 5.31, "charge_correction_in_that_eV": 1.74, "film's_bonds_changed": "none", "neighbours_Å": "H 2.25, C 2.44, C 2.48, C 2.63, C 2.74", "guest's_Bader_charge_e": 1.16, "cell's_moment_μB": 0, "atoms_within_3.6_Å_of_the_guest_xyz": "H -0.69 2.10 0.44; C 1.50 -0.12 -1.92; C -1.70 -0.73 -1.64; C 0.49 -1.86 1.79; C -1.01 0.25 -2.46; H -1.23 -0.23 2.43; C 1.29 -2.29 0.78; H -0.57 -2.11 1.75; H 1.92 2.04 0.51; C -2.77 -0.25 -0.78; H 2.02 0.84 -1.89; H -2.25 1.11 1.45; C 0.31 -0.33 -2.89; C -1.15 -1.97 -1.89; C 2.15 -1.29 -1.61; C -0.68 3.19 0.30; H 2.35 -2.11 0.90; H -3.17 -0.91 -0.01; C 0.90 -3.17 -0.41; C 0.10 -1.89 -2.74; C 1.28 -2.50 -1.83; H 0.32 2.43 -2.32; C -3.14 1.05 -0.84; C 1.03 -1.29 3.07; H 1.41 2.38 2.17; C 1.77 2.84 1.25; C -1.06 0.20 3.42; C -1.67 1.34 -2.89"}, "cell 2": {"from_its_crystal_eV": 5.01, "charge_correction_in_that_eV": 1.76, "film's_bonds_changed": "none", "neighbours_Å": "H 2.08, C 2.39, C 2.40, C 2.67", "guest's_Bader_charge_e": 1.19, "cell's_moment_μB": 0, "atoms_within_3.6_Å_of_the_guest_xyz": "H -1.62 -1.28 0.26; H -0.50 2.25 0.55; C 0.45 1.60 -1.71; C 0.60 -2.23 -0.63; C 2.35 0.19 -1.24; C 1.89 1.65 -1.13; C 2.74 -0.27 0.04; C 2.53 0.69 0.99; C 2.03 1.92 0.41; C 0.78 -2.70 0.82; C -1.73 -2.28 0.71; C 1.94 -0.71 -2.15; C 0.32 0.90 -2.92; C -0.51 -2.73 -1.31; H -2.63 -0.15 1.60; C -0.54 -2.54 1.65; H -1.05 1.37 2.67; C -0.58 2.74 -1.52; C -0.58 3.20 0.02; C 1.80 -2.22 -1.63; C -0.44 -1.63 2.84; C 2.12 -2.17 1.48; H -2.74 -1.00 -1.84; C 3.08 -1.65 0.37; C -1.96 2.23 -1.92; C 2.03 -1.17 2.65; C 1.23 -0.17 -3.32; C 0.73 -1.11 3.29; C 1.58 2.99 1.12; C 2.63 0.32 2.42; H -3.57 -0.33 0.16"}}}}, "doubts": ["Some of these results are doubtful; see the notes after them."], "notes_on_the_results": {"doubts": ["No lower charge than the stablest was tried.", "At charge +1 in cell 2, in r²SCAN, r²SCAN+rVV10, PBEsol, HSE06 and DD-PBE0, a hole lies in the film, or in a new bond between its anions.", "At charge +2 in cell 2, in r²SCAN, r²SCAN+rVV10, PBEsol and HSE06, a hole lies in the film, or in a new bond between its anions."]}, "run_times": ["the guest's starting places, by geometry alone, 2 runs: 27 to 28 s each on 4 vCPUs (Intel Xeon).", "relaxations with a learned potential, and not DFT, 12 runs (151 atoms): 7 to 31 s each on one shared H100.", "relaxations at each charge, in r²SCAN at the searches' cutoff, in our DFT code, 2 runs (151 atoms): 1,460 to 3,477 s each on 8 vCPUs (AMD EPYC, Intel Xeon).", "single points in r²SCAN, then r²SCAN+rVV10, then PBEsol, with the search for lower states, in our DFT code, 8 runs (150 to 151 atoms): 64 to 332 s each on 8 vCPUs (AMD EPYC, AMD EPYC 9755, Intel Xeon).", "single points in HSE06, then DD-PBE0, with the search for lower states, in our DFT code, 2 runs (150 atoms): 14 s each on one H200.", "single points in HSE06, then DD-PBE0, with the search for lower states, in our DFT code, 6 runs (151 atoms): 24 to 37 s each on one H100.", "relaxations of the film with the guest taken out, in r²SCAN at the searches' cutoff, in our DFT code, 2 runs (150 atoms): 257 to 496 s each on 4 vCPUs (AMD EPYC 9755).", "single points in r²SCAN, with the search for lower states, in our DFT code (150 atoms): 86 s on 8 vCPUs (AMD EPYC).", "the free atom in r²SCAN, in our DFT code (1 atoms): 185 s on 8 vCPUs (AMD EPYC).", "the free atom in r²SCAN+rVV10, in our DFT code (1 atoms): 380 s on 8 vCPUs (AMD EPYC).", "the free atom in PBEsol, in our DFT code (1 atoms): 100 s on 8 vCPUs (AMD EPYC).", "the free atom in HSE06, in our DFT code (1 atoms): 107 s on 8 vCPUs (AMD EPYC).", "the free atom in DD-PBE0, in our DFT code (1 atoms): 73 s on 8 vCPUs (AMD EPYC).", "the guest's own crystal, relaxed in r²SCAN, in our DFT code (4 atoms): 27 s on 8 vCPUs (AMD EPYC).", "the guest's own crystal, relaxed in r²SCAN+rVV10, in our DFT code (4 atoms): 42 s on 8 vCPUs (AMD EPYC).", "the guest's own crystal, relaxed in PBEsol, in our DFT code (4 atoms): 17 s on 8 vCPUs (AMD EPYC)."]}